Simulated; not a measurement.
{"formula": "CaAg2Ge", "space_group": "Cmc2_1", "property": "band gap", "method": {"name": "HSE06, without phonons or spin–orbit coupling", "program": "dft", "known_error": "In our tests HSE06 closed several narrow gaps, of up to 0.3 eV, and an optical one of 0.75 eV. A zero can also be false where the real crystal has a lower symmetry."}, "values": {"band_gap_eV": 0.0}, "structure": {"cell": {"a": 4.539, "b": 10.232, "c": 7.103}, "sites": [["Ca", "4a", 0, 0.0864, 0], ["Ag", "4a", 0, 0.2101, 0.4745], ["Ag", "4a", 0, 0.3916, 0.1687], ["Ge", "4a", 0, 0.3626, 0.7912]], "relaxed_in": "r²SCAN", "starting_structure": "a calculated one from the Alexandria database"}, "ground_state": {"method": "r²SCAN", "program": "dft", "energy_above_hull_meV_per_atom": 86, "band_gap_eV": 0.0, "magnetic_order": "none"}, "run_times": {"this_property": ["HSE06 single point with band energies (8 atoms, 108 k-points, bands at 10 k-points): 21 s on 16 vCPUs (AMD EPYC)."]}}